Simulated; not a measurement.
{"formula": "PtCu2Au2", "space_group": "Cmmm", "property": "orbital make-up of the electronic states", "method": {"name": "r²SCAN, with Löwdin's projections of the states", "program": "our DFT code", "known_error": "In our tests on 61 crystals, our DFT code and VASP agreed within 0.05 eV on a centre and 1 point on a share nine times in ten, but another choice of orbitals often changes a share by 10 to 60% of itself, and typically moves a centre by 0.1 eV, or by 0.3 for an early metal's d and 0.7 for a metal's p."}, "notes": ["Our DFT code projects the states on free atoms' orbitals, made orthogonal by Löwdin's method, and our own script averages over energy, so counts and shares are approximate.", "A shell's centre is the mean energy of the middle 80% of its filled states, over all its element's atoms, and its marks are the means around their 10% and 90% points. Its count includes its share of the bonds, so a formally empty shell has one too.", "Energies are from the Fermi level, and states are counted down to −12 eV. A shell may have gaps between its marks, so its centre is a mean and needn't be a level. Weight in a distant band can pull a mark far out, and the centre too.", "Densities of states are of both spins, and are converged to about 5%, except beside narrow peaks and in dips. Those at the Fermi level are averaged over about 0.1 eV, so beside a steep edge they take in its tail.", "These states are calculated without spin–orbit coupling, which would split Au 5d and Pt 5d."], "caution": "Some of these results are doubtful; see the notes after them.", "values": {"filled_shells": {"Pt 5d": {"electrons_per_atom": 9.2, "centre_eV": -3.01, "lower_mark_eV": -5.4, "upper_mark_eV": -0.7}, "Cu 3d": {"electrons_per_atom": 9.8, "centre_eV": -2.39, "lower_mark_eV": -4.3, "upper_mark_eV": -1.2}, "Au 5d": {"electrons_per_atom": 9.8, "centre_eV": -4.41, "lower_mark_eV": -6.2, "upper_mark_eV": -2.1}}, "states_at_the_fermi_level_per_eV_per_atom": 0.32, "mean_states_per_eV_per_atom_in_ranges_from_the_fermi_level": {"−1.5 to 0 eV": 0.96, "−0.3 to 0 eV": 0.37, "0 to 0.3 eV": 0.31, "0 to 1.5 eV": 0.26}, "shares_at_the_fermi_level_percent": {"Pt 5d": 27, "Cu 3d": 20, "Au 5d": 8, "the rest": 45}, "states_at_the_fermi_level_per_eV_per_atom_of_its_element": {"Pt 5d": 0.43, "Cu 3d": 0.16, "Au 5d": 0.065}}, "structure": {"cell": {"a": 2.805, "b": 19.158, "c": 2.791}, "sites": [["Pt", "2a", 0, 0, 0], ["Cu", "4j", 0, 0.4101, 0.5], ["Au", "4i", 0, 0.1851, 0]], "relaxed_in": "r²SCAN", "starting_structure": "a calculated one from the Alexandria database"}, "ground_state": {"method": "r²SCAN", "program": "our DFT code", "energy_above_hull_meV_per_atom": 16, "magnetic_order": "none"}, "notes_on_the_results": {"notes": ["Within 1.5 eV of the Fermi level the density of states, per eV and atom and averaged over about 0.1 eV, is highest (1.75) at the lower end of that range. Within 1.5 eV of the Fermi level it is lowest (0.22) at +1.05 eV.", "The rest of the states lies in shells that aren't named, such as most elements' outer s, or in no orbital, as between the atoms. At the Fermi level it is so large that the named shells are a poor description. Most metals' empty p shells aren't projected on, so their neighbours' counts and shares take in part of that weight.", "The remaining notes are on the crystal's structure and ground state.", "Another structure of this formula, one from our own calculations in space group I4/mmm, lies 16 meV per atom below the crystal."]}, "run_times": {"this_property": ["Our DFT code, r²SCAN single point with density of states (5 atoms, 13×13×13 k-mesh, 13,248-point k-mesh for the density of states): 36 s on 16 vCPUs (AMD EPYC)."]}}